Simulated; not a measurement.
{"formula": "KSr2AcSe4", "space_group": "P2/m", "property": "Bader charges", "method": {"name": "r²SCAN+rVV10, with Bader's analysis of the density", "program": "our DFT code", "known_error": "In our tests on over 100 crystals, our DFT code's and VASP's mean charges of an element differed by 0.01 e in the median, and by about 0.3 e at most, in perchlorates, where our DFT code's match a calculation with all the electrons."}, "notes": ["A Bader charge is not an oxidation state: in a salt it's usually smaller, and in an alloy it also counts how the atoms share the space.", "Our own script averages the atoms' charges, and gives any maximum of the density on a bond between two like atoms of a non-metal or metalloid to those atoms.", "The values leave out spin–orbit coupling.", "The remaining notes are on the crystal's structure and ground state.", "The gap in r²SCAN+rVV10 is typically 20 to 30% too narrow, by our tests.", "With spin–orbit coupling a gap in r²SCAN+rVV10 is usually too narrow, so it needn't be nearer the real one than the gap without."], "values": {"mean_charges_e": {"K": 0.78, "Sr": 1.51, "Ac": 2.0, "Se": -1.45}, "mean_basin_volumes_Å3": {"K": 20.0, "Sr": 19.8, "Ac": 26.4, "Se": 41.7}}, "structure": {"cell": {"a": 7.709, "b": 4.484, "c": 7.722, "beta": 108.71}, "sites": [["K", "1a", 0, 0, 0], ["Sr", "1e", 0.5, 0.5, 0], ["Sr", "1g", 0.5, 0, 0.5], ["Ac", "1f", 0, 0.5, 0.5], ["Se", "2m", 0.2511, 0, 0.743], ["Se", "2n", 0.2599, 0.5, 0.2654]], "relaxed_in": "r²SCAN+rVV10", "starting_structure": "a calculated one from the Alexandria database"}, "ground_state": {"method": "r²SCAN+rVV10", "program": "our DFT code", "energy_above_hull_meV_per_atom": 38, "magnetic_order": "none"}, "run_times": {"this_property": ["Our DFT code, r²SCAN+rVV10 single point with Bader charges (8 atoms, 144 k-points): 55 s on 4 vCPUs (Intel Xeon)."]}}